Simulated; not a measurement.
{"formula": "K2S", "space_group": "Fm-3m", "property": "relaxed structure and ground state", "method": {"name": "r²SCAN", "program": "ABINIT 10.8.3", "in_general": "The crystal is relaxed with density functional theory in ABINIT, a plane-wave PAW code, using r²SCAN, a meta-GGA functional, with spin. DFT starts from a learned potential's guess (PET-MAD or PET-OMat) where that lies near the starting structure, and from the starting structure too where the guess goes far. A few collinear magnetic orders are tried wherever a moment survives, and the relaxation keeps the starting symmetry unless such an order lowers it. All this is at 0 K, for perfectly ordered crystals, without zero-point energy, spin–orbit coupling, a Hubbard U or long-range dispersion forces. ABINIT's PAW files are the JTH set, which was made with PBE."}, "structure": {"cell": {"a": 7.415}, "sites": [["K", "8c", 0.25, 0.25, 0.25], ["S", "4a", 0, 0, 0]], "relaxed_in": "r²SCAN", "starting_structure": "a measured one from the Crystallography Open Database", "before_relaxation": {"space_group": "Fm-3m", "cell": {"a": 7.391}, "sites": [["K", "8c", 0.25, 0.25, 0.25], ["S", "4a", 0, 0, 0]]}}, "values": {"volume_Å3_per_atom": 33.97, "density_g_per_cm3": 1.8, "formation_energy_eV_per_atom": -1.266, "band_gap_eV": 2.74, "least_direct_gap_eV": 2.93, "magnetic_order": "none"}, "measured": ["Measured at an unlisted temperature: a = 7.391 Å (Zintl et al., Zeitschrift für Elektrochemie und angewandte physikalische Chemie 40, 588, 1934; COD 1011375). Cells that old were often given in kX units, and so may be 0.2% too short. The relaxed volume is 1.0% larger."], "notes_on_the_results": {"notes": ["Relaxed K₂S: space group Fm-3m, 3 atoms in the primitive cell, 33.97 Å³ per atom, 1.80 g/cm³", "Neighbours: K has 4 S at 3.21 Å [KS₄ tetrahedron]. S has 8 K at 3.21 Å [SK₈ cube]. The shortest K–K distance is 3.71 Å.", "Formation energy: −1.266 eV per atom, from bcc K (space group Im-3m) and orthorhombic S₈ (space group Fddd).", "Magnetism: no moments survive from a start with parallel spins.", "Band gap (r²SCAN): 2.74 eV, indirect, from X to Γ. The least direct gap is 2.93 eV, at Γ."]}, "run_times": {"this_calculation": ["ABINIT, r²SCAN single point, 2 runs (3 atoms): 40 s (6×6×6 k-mesh) and 49 s (4×4×4 k-mesh, spin-polarised, light settings) on 16 vCPUs (AMD EPYC).", "The learned potential PET-OMat, finite-difference Hessian to precondition DFT's relaxation (3 atoms): 14 s on 4 vCPUs (Intel Xeon).", "ABINIT, r²SCAN relaxation (3 atoms, 4×4×4 k-mesh, 3 steps): 1.7 min on 16 vCPUs (AMD EPYC).", "ABINIT, r²SCAN single point with band energies (3 atoms, 5×5×5 k-mesh, bands at 34 k-points): 53 s on 16 vCPUs (AMD EPYC).", "Together these used 65 vCPU-minutes."]}}